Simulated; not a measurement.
{"formula": "Hf2TiNiPd3As4", "space_group": "Pm", "property": "relaxed structure and formation energy", "method": {"name": "r²SCAN", "program": "dft", "known_error": "On compounds other than oxides and halides in our tests, it missed measured formation enthalpies by 0.06 eV per atom and volumes by 1.6% on average. Its competing phases and elements may have used any of our builds. Put on one zero, their energies agreed within 0.13 meV per atom in nine of ten, but about one magnetic run in fifty ended in another state."}, "notes": ["A learned potential took the relaxation's first steps, and DFT finished it. No distortion of lower symmetry was looked for, except any that an order of spins or orbitals brings, so the crystal may be unstable against one.", "The values with spin–orbit coupling rest on a further run, with no atom moved. All the others leave it out.", "The hull is built from a list of measured and predicted phases of these elements, in the same method. Most of those were relaxed by a learned potential and then loosely by DFT, which in a few left the potential's cell as it was.", "In our tests the cohesive energies of 22 transition metals missed by 0.4 eV per atom on average, and a compound carries its elements' errors in proportion.", "The states at the Fermi level are averaged over about 0.1 eV.", "A label such as Hf1 counts that element's sites, in the structure's order.", "The formation energy is relative to hcp Hf, ω-Ti (lower in r²SCAN than its usual form), ferromagnetic fcc Ni, fcc Pd (ferromagnetic in r²SCAN, unlike the real metal; the moments lower that metal by about 10 meV per Pd atom) and black As (not its usual form).", "Our list of phases has no other structure of this formula, so none was compared."], "values": {"formation_energy_eV_per_atom": -0.805, "energy_above_hull_meV_per_atom": 15, "cohesive_energy_eV_per_atom": 4.97, "band_gap_eV": 0.0, "states_at_fermi_level_per_eV_per_atom": 0.09, "unenhanced_sommerfeld_coefficient_mJ_per_K2_per_mol_of_atoms": 0.21, "density_g_per_cm3": 9.64, "volume_Å3_per_atom": 16.95, "magnetic_order": "none", "formation_energy_with_spin_orbit_eV_per_atom": -0.802, "band_gap_with_spin_orbit_eV": 0.0, "states_at_fermi_level_with_spin_orbit_per_eV_per_atom": 0.09, "dimensions_of_bonding": 3, "is_polar": true, "nearest_neighbours_Å": {"Ni–As": 2.39, "Pd–As": 2.46, "Ti–As": 2.53, "Hf–As": 2.7}, "neighbours": {"Hf1": "5 As (1 at 2.70, 2 at 2.77 and 2 at 2.78 Å), 2 Ni at 2.93 Å, 4 Pd (1 at 2.94, 2 at 2.95 and 1 at 3.18 Å), 2 Ti at 3.29 and 3.40 Å and 2 Hf at 3.47 Å", "Hf2": "5 As (2 at 2.73, 1 at 2.85 and 2 at 2.89 Å), 5 Pd (1 at 2.88, 2 at 2.93 and 2 at 2.95 Å), 1 Ni at 3.08 Å and 2 Hf at 3.47 Å", "Ti": "5 As (1 at 2.53, 2 at 2.58 and 2 at 2.70 Å), 2 Ni at 2.92 Å, 4 Pd (2 at 2.99, 1 at 3.01 and 1 at 3.26 Å) and 2 Hf at 3.29 and 3.40 Å [1 more As at 3.63 Å]", "Ni": "4 As (2 at 2.39, 1 at 2.40 and 1 at 2.53 Å), 2 Pd at 2.91 Å, 2 Ti at 2.92 Å and 3 Hf (2 at 2.93 and 1 at 3.08 Å) [NiAs₄ tetrahedron, angles 91 to 119°]", "Pd1": "4 As (1 at 2.46, 2 at 2.50 and 1 at 2.52 Å), 2 Ni at 2.91 Å, 3 Hf (2 at 2.95 and 1 at 3.18 Å) and 1 Ti at 3.01 Å", "Pd2": "4 As (1 at 2.51, 2 at 2.60 and 1 at 2.80 Å), 2 Pd at 2.77 Å, 3 Hf (2 at 2.93 and 1 at 2.94 Å) and 1 Ti at 3.26 Å [PdAs₄ tetrahedron, uneven bonds, angles 94 to 118°]", "Pd3": "4 As (1 at 2.49, 2 at 2.53 and 1 at 2.73 Å), 2 Pd at 2.77 Å, 3 Hf (1 at 2.88 and 2 at 2.95 Å) and 2 Ti at 2.99 Å [PdAs₄ tetrahedron, angles 96 to 120°]", "As1": "4 Pd (1 at 2.46, 2 at 2.53 and 1 at 2.80 Å), 1 Ti at 2.53 Å and 2 Hf at 2.89 Å", "As2": "2 Ni at 2.39 Å, 2 Pd at 2.51 and 2.52 Å and 3 Hf (1 at 2.70 and 2 at 2.73 Å)", "As3": "3 Pd (1 at 2.49 and 2 at 2.50 Å), 1 Ni at 2.53 Å, 2 Ti at 2.70 Å and 3 Hf (2 at 2.77 and 1 at 2.85 Å)", "As4": "1 Ni at 2.40 Å, 2 Ti at 2.58 Å, 3 Pd (2 at 2.60 and 1 at 2.73 Å) and 2 Hf at 2.78 Å"}, "shortest_distances_of_other_pairs_Å": {"Ti–Ti": 3.81, "Ni–Ni": 3.81}, "lowest_mixture_of_other_formulas": [{"formula": "Hf3Pd4As4", "space_group": "Pm", "share_of_atoms": 0.641, "formation_energy_eV_per_atom": -0.847, "structure_is_from": "OQMD"}, {"formula": "Ti3Ni4As4", "space_group": "Pm", "share_of_atoms": 0.25, "formation_energy_eV_per_atom": -0.76, "structure_is_from": "OQMD"}, {"formula": "HfPd5As", "space_group": "P4/mmm", "share_of_atoms": 0.048, "formation_energy_eV_per_atom": -0.684, "structure_is_from": "Alexandria"}, {"formula": "TiAs", "space_group": "P6_3/mmc", "share_of_atoms": 0.045, "formation_energy_eV_per_atom": -1.06, "structure_is_from": "the Materials Project"}, {"formula": "PdAs2", "space_group": "Pa-3", "share_of_atoms": 0.015, "formation_energy_eV_per_atom": -0.345, "structure_is_from": "the Materials Project"}], "energy_above_that_mixture_meV_per_atom": 15}, "structure": {"cell": {"a": 6.435, "b": 3.811, "c": 7.608, "beta": 91.93}, "sites": [["Hf", "1a", 0, 0, 0], ["Hf", "1b", 0.0799, 0.5, 0.3768], ["Ti", "1a", 0.5046, 0, 0.8792], ["Ni", "1b", 0.6936, 0.5, 0.1266], ["Pd", "1a", 0.397, 0, 0.2611], ["Pd", "1a", 0.8984, 0, 0.6204], ["Pd", "1b", 0.1763, 0.5, 0.7487], ["As", "1a", 0.3283, 0, 0.5767], ["As", "1a", 0.7876, 0, 0.3005], ["As", "1b", 0.3059, 0.5, 0.0611], ["As", "1b", 0.7625, 0.5, 0.8181]], "relaxed_in": "r²SCAN", "before_relaxation": {"source": "a calculated one from the Open Quantum Materials Database", "space_group": "Pm", "cell": {"a": 6.444, "b": 3.845, "c": 7.653, "beta": 91.35}, "sites": [["Hf", "1a", 0, 0, 0], ["Hf", "1b", 0.0785, 0.5, 0.3748], ["Ti", "1a", 0.5058, 0, 0.8776], ["Ni", "1b", 0.6934, 0.5, 0.1278], ["Pd", "1a", 0.3964, 0, 0.2567], ["Pd", "1a", 0.8982, 0, 0.6214], ["Pd", "1b", 0.1802, 0.5, 0.7452], ["As", "1a", 0.3335, 0, 0.5743], ["As", "1a", 0.7862, 0, 0.3031], ["As", "1b", 0.3052, 0.5, 0.0581], ["As", "1b", 0.7639, 0.5, 0.8171]]}}, "notes_on_the_results": {"notes": ["Through its 5 As, Hf1 shares edges with 4 Hf, 2 Ti, 2 Ni and 4 Pd, and corners with 4 Ti, 2 Ni and 6 Pd. Through its 5 As, Hf2 shares edges with 4 Hf, 1 Ni and 5 Pd, and corners with 4 Ti, 3 Ni and 5 Pd. Through its 5 As, Ti shares edges with 2 Hf, 2 Ti, 2 Ni and 4 Pd, and corners with 8 Hf and 8 Pd. Through its 4 As, Ni shares edges with 3 Hf, 2 Ti and 2 Pd, and corners with 5 Hf, 2 Ni (Ni–As–Ni 106°) and 6 Pd. Through its 4 As, Pd1 shares edges with 3 Hf, 1 Ti and 2 Ni, and corners with 5 Hf, 3 Ti and 8 Pd (Pd–As–Pd 100 to 130°). Through its 4 As, Pd2 shares edges with 3 Hf, 1 Ti and 2 Pd, and corners with 3 Hf, 3 Ti, 4 Ni and 4 Pd (Pd–As–Pd 94 to 111°). Through its 4 As, Pd3 shares edges with 3 Hf, 2 Ti and 2 Pd, and corners with 3 Hf, 2 Ti, 2 Ni and 6 Pd (Pd–As–Pd 98 to 130°).", "No lower state came from starting with parallel or opposed spins.", "It has no gap, as the valence and conduction bands overlap, by at least 0.31 eV.", "With spin–orbit coupling it has no gap, as the valence and conduction bands overlap by at least 0.27 eV. Without it there is none, as they overlap by at least 0.31 eV. The two overlaps come from different k-points, so a change in them needn't all be the coupling's."]}, "run_times": {"relaxation_and_ground_state": ["The learned potential PET-OMat, first guess at the structure, which DFT may not use (11 atoms): 8 s on 4 vCPUs (AMD EPYC).", "r²SCAN single point, 4 runs (11 atoms): from 23 s (180 k-points, light settings) to 33 s (54 k-points, spin-polarised) on 4 vCPUs (AMD EPYC), summing to 1.9 min.", "r²SCAN single point, 8 runs: from 14 s (11 atoms, 192 k-points, spin-polarised, light settings) to 37 s (22 atoms, 90 k-points, spin-polarised, light settings) on 16 vCPUs, summing to 3.3 min.", "r²SCAN relaxation (11 atoms, 200 k-points, 6 steps): 25 s on 16 vCPUs (AMD EPYC).", "r²SCAN single point with band energies, 3 runs (11 atoms, 240 k-points): from 29 s (bands at 30 k-points) to 55 s (bands at 1,107 k-points) on 16 vCPUs, summing to 2.0 min.", "r²SCAN single point with band energies (11 atoms, 240 k-points, bands at 20 k-points): 47 s on 4 vCPUs (AMD EPYC).", "r²SCAN single point with density of states (11 atoms, 96 k-points, 768-point k-mesh for the density of states): 19 s on 16 vCPUs (AMD EPYC).", "r²SCAN+SOC single point with density of states (11 atoms, 96 k-points, 768-point k-mesh for the density of states): 2.8 min on 16 vCPUs (Intel Xeon).", "r²SCAN+SOC single point with band energies (11 atoms, 96 k-points, bands at 16 k-points): 63 s on 16 vCPUs (Intel Xeon).", "Together these used 2.8 vCPU-hours."]}}